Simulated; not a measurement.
{"formula": "Ba2AuZn3", "space_group": "Fmmm", "property": "plasma frequency and Fermi velocity", "method": {"name": "r²SCAN", "program": "The DFT code and BoltzTraP2 26.3.1", "known_error": "In our tests on 28 metals, its plasma frequencies missed the measured ones by 13% in the median and were mostly too high, most of all in the magnets Fe and FeSn, at 1.7 and 2.6 times the measured."}, "notes": ["BoltzTraP2 interpolated the bands from 15319 irreducible k-points. The sums over the Fermi surface are at 300 K, without spin–orbit coupling. The plasma frequency is Drude's, unscreened. All electrons are taken to have one mean free path λ, which isn't calculated. Correlations that make electrons heavier are left out."], "values": {"plasma_frequency_eV": 4.14, "rms_fermi_velocity_1e5_m_per_s": 5.79, "resistivity_times_mean_free_path_1e-16_ohm_m2": 18.1, "lowest_plasma_frequency_eV": 3.8, "highest_plasma_frequency_eV": 4.35, "resistivity_times_mean_free_path_along_best_axis_1e-16_ohm_m2": 17.8, "resistivity_times_mean_free_path_along_worst_axis_1e-16_ohm_m2": 18.4}, "structure": {"cell": {"a": 9.131, "b": 9.217, "c": 15.984}, "sites": [["Ba", "8f", 0.25, 0.25, 0.25], ["Ba", "8g", 0.2432, 0, 0], ["Au", "8i", 0, 0, 0.1674], ["Zn", "8i", 0, 0, 0.3349], ["Zn", "16m", 0, 0.2472, 0.4173]], "relaxed_in": "r²SCAN", "starting_structure": "a calculated one from the Alexandria database"}, "ground_state": {"method": "r²SCAN", "program": "dft", "energy_above_hull_meV_per_atom": 33, "magnetic_order": "none"}, "notes_on_the_results": {"notes": ["The plasma frequency is 4.35 eV along c, 4.25 along b and 3.80 along a, with a root mean square of 4.14. On their own k-mesh, these sums have 0.55 states per eV and atom at the Fermi level.", "The resistivity times λ is 17.8 × 10⁻¹⁶ Ω m² along c, 18.2 along b and 18.4 along a, with a harmonic mean of 18.1."]}, "run_times": {"this_property": ["r²SCAN single point with band energies, 26 runs (12 atoms, 147 k-points): from 12 s (bands at 45 k-points) to 1.9 min (bands at 1,532 k-points) on 16 vCPUs (AMD EPYC), summing to 26 min.", "BoltzTraP2, band interpolation and Boltzmann transport, 5 runs (12 atoms, 8 bands): from 3 s (45 irreducible k-points) to 27 s (1,797 irreducible k-points) on 4 vCPUs (AMD EPYC), summing to 47 s.", "BoltzTraP2, band interpolation and Boltzmann transport, 2 runs (12 atoms, 8 bands): 83 s (5,267 irreducible k-points) and 7.0 min (15,319 irreducible k-points) on 32 vCPUs.", "Together these used 12 vCPU-hours."]}}